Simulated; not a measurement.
{"formula": "La2Ru3Ge", "space_group": "R-3m", "property": "Mössbauer parameters", "of": {"nucleus": "99Ru"}, "method": {"name": "r²SCAN", "program": "dft", "known_error": "In our tests its isomer shifts missed 11 measured ones by 0.06 mm/s on average, of a range of 1.9."}, "notes": ["The parameters are for atoms at rest. Velocities are for the γ ray of 89.4 keV. The coupling is eQVzz, for the excited level's tabulated quadrupole moment Q of +231 mb (Stone, IAEA, INDC(NDS)-0833, 2021).", "The isomer shift is against Ru metal, from the density at the nucleus by a straight line that is fitted to the measured shifts of 11 sites. Four of those are complex ions, which we calculated in salts of our own choice. We haven't compared this nucleus's calculated couplings with measured ones."], "values": {"sites": {"Ru": {"isomer_shift_mm_per_s": -0.25, "quadrupole_coupling_mm_per_s": -0.63, "Vzz_1e21_V_per_m2": -8.13, "asymmetry": 0.76, "Vzz_axis": "at 16° to its shortest bond (to Ge)"}}}, "structure": {"cell": {"a": 5.7, "c": 12.062}, "sites": [["La", "6c", 0, 0, 0.3676], ["Ru", "9d", 0.5, 0, 0.5], ["Ge", "3a", 0, 0, 0]], "relaxed_in": "r²SCAN", "starting_structure": "a calculated one from the Alexandria database"}, "ground_state": {"method": "r²SCAN", "program": "dft", "energy_above_hull_meV_per_atom": 73, "magnetic_order": "none"}, "notes_on_the_results": {"notes": ["By Löwdin's projections, Ru's d orbitals hold 7.45 electrons, and dxy + dx²−y² − (dxz + dyz)/2 − dz² is +0.21, with z along the axis of Vzz. These counts move charge from anions to cations, so they compare only between sites with like neighbours, and to about 0.03 electron. A positive imbalance makes Vzz more positive, but uneven p orbitals, which aren't counted, often outweigh it."]}, "run_times": {"this_property": ["r²SCAN single point with electric field gradients (6 atoms, 16×16×16 k-mesh): 15 s on 16 vCPUs (AMD EPYC).", "r²SCAN single point with electric field gradients (6 atoms, 12×12×12 k-mesh): 22 s on 4 vCPUs (AMD EPYC).", "r²SCAN single point (6 atoms, 784 k-points): 18 s on 4 vCPUs (AMD EPYC).", "Together these used 6.7 vCPU-minutes."]}}